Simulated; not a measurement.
{"material": "Os(0001) on YVO₄(110) (zircon structure)", "family": "metal films on oxides and halides", "design": {"metal": "Os(0001)", "substrate": "YVO4(110)"}, "interface": "Os(0001) on YVO₄(110) (zircon structure)", "metal_structure": "hcp", "model": "A clean film on a clean face, at 0 K. It is strained to a common cell with at least six of its atoms to a layer, and never to a smaller one or a multiple of that, even where the two lattices match, so it usually meets the face at many different sites. The work of adhesion is the work to part them, or twice the metal's surface energy if that is less. The contact angle follows from it by the Young–Dupré equation.", "method": "r²SCAN+rVV10 with PAW at 450 eV, in the DFT code. The learned potential PET-MAD searched for the face's reconstruction and the film's placing, and DFT relaxed the lowest that it found, with the ceramic's lower half held and the film's outer layers rigid. There is no dipole correction. Each material's crystal and surface energy, and an insulator's band edges, were calculated once beforehand, and aren't among this design's timed runs.", "check_against_measurements": {"summary": "The work of adhesion was compared with published wetting, mostly read at second hand (Harding 1970, Ogino 1973, Li 1992, Gladkikh 2015, and others). Nearly all is of liquid drops, whose works were divided by 0.78, the median ratio of the liquids' measured tensions to the calculated surface energies. On 46 pairs, changes were 0.73 J/m² off, against 0.84 for predicting none, but changes of substrate alone were no better than predicting none, and Fe, Co and Ni on silica came out about 1 J/m² too low. So the least change is supported only for a change of metal. A single contact angle, fitted to all pairs, does better, at 0.60. Pairs that reacted in the laboratory were left out, though some are allowed here, such as Ti on MgO. The angle was not scored, and the height and the barrier are unchecked. Three pairs that were found later, on Y₂O₃ and BaTiO₃, were missed by 0.4 to 0.6 J/m², and leave those figures nearly as they are. Only 16 of the listed crystals were compared, so the rest are unchecked, as are films of Sb, Bi and compounds.", "properties": {"work of adhesion": {"bar": "missed, with an error in a change of 0.73 J/m² where at most 0.45 was allowed, and 73% of signs right where 80% were needed", "least_change_taken_as_resolved": "0.8 J/m²"}}, "failed": {"a work of adhesion's change between two substrates": "an error in a change of 0.68 J/m², against a bar of 0.45 and 0.60 for predicting no change"}}, "warnings": ["A barrier below about 1 eV may be no barrier at all, since r²SCAN's Fermi level stops near its own conduction edge, which lies up to 0.8 eV below HSE06's.", "There is no Hubbard U, and no spin unless the metal is a magnet, so electrons that pass to the oxide's cations are poorly described."], "work_of_adhesion_J_per_m2": 1.21, "work_to_part_J_per_m2": 1.21, "work_to_part_before_sides_relax_J_per_m2": 1.84, "work_to_part_by_PET_MAD_J_per_m2": 0.84, "given_back_as_sides_relax_J_per_m2": {"film": 0.1, "ceramic": 0.53}, "contact_angle_degrees": 132, "metal_surface_energy_J_per_m2": 3.64, "ceramic_surface_energy_mean_of_both_faces_J_per_m2": 1.07, "first_layer_above_highest_ceramic_atom_angstrom": 1.79, "first_layer_to_nearest_ceramic_atom": {"Os–O": {"least_angstrom": 2.02, "mean_angstrom": 2.64, "film_atoms": 19, "film_atoms_near_the_least": 9, "near_means_within_angstrom": 0.35}, "Os–Y": {"least_angstrom": 3.0, "mean_angstrom": 3.65, "film_atoms": 19, "film_atoms_near_the_least": 4, "near_means_within_angstrom": 0.35}, "Os–V": {"least_angstrom": 2.75, "mean_angstrom": 3.46, "film_atoms": 19, "film_atoms_near_the_least": 5, "near_means_within_angstrom": 0.35}}, "in_the_top_angstrom_of_a_cell_of_the_bare_face": "2 O and 1 V", "area_angstrom2": 126.0, "film_principal_strains": [0.054, -0.0252], "angle_as_laid_between_film_shortest_in_plane_bond_and_face_shortest_repeat_degrees": 23.6, "k_mesh": [3, 3, 1], "electron_barrier_with_HSE06_edges_eV": 0.64, "ceramic_HSE06_gap_on_its_mesh_eV": 4.5, "barrier_range_over_the_middle_atoms_eV": 0.49, "barrier_definition": "The bulk's HSE06 conduction edge, lined up on the electrostatic potential at the slab's middle atoms, less the slab's r²SCAN+rVV10 Fermi level. The range is the span of those atoms' line-ups. That span is between single sites of a thin, relaxed slab, and isn't the mean's error. In 173 test designs the innermost atoms alone moved the mean by at most about 0.25 eV.", "bulk_HSE06_and_r2SCAN_edges_seconds_on_16_CPUs": 278, "crystals": ["YVO₄ is indexed in I41/amd, with a = 7.105 Å, c = 6.272 Å, as DFT relaxed it. It started from the Crystallography Open Database's entry 9009764, which PET-MAD relaxed first."], "structure_relaxed_by_PET_MAD": {"cell_angstrom": [[11.844, 0.0, 0.0], [-5.202, 10.641, 0.0], [0.0, 0.0, 28.842]], "elements": ["O", "O", "O", "O", "O", "O", "O", "O", "Y", "Y", "Y", "Y", "V", "V", "V", "V", "O", "O", "O", "O", "O", "O", "O", "O", "O", "O", "O", "O", "O", "O", "O", "O", "Y", "Y", "Y", "Y", "V", "V", "V", "V", "O", "O", "O", "O", "O", "O", "O", "O", "O", "O", "O", "O", "O", "O", "O", "O", "Y", "Y", "Y", "Y", "V", "V", "V", "V", "O", "O", "O", "O", "O", "O", "O", "O", "O", "O", "O", "O", "O", "O", "O", "O", "Y", "Y", "Y", "Y", "V", "V", "V", "V", "O", "O", "O", "O", "O", "O", "O", "O", "Os", "Os", "Os", "Os", "Os", "Os", "Os", "Os", "Os", "Os", "Os", "Os", "Os", "Os", "Os", "Os", "Os", "Os", "Os", "Os", "Os", "Os", "Os", "Os", "Os", "Os", "Os", "Os", "Os", "Os", "Os", "Os", "Os", "Os", "Os", "Os", "Os", "Os", "Os", "Os", "Os", "Os", "Os", "Os", "Os", "Os", "Os", "Os", "Os", "Os", "Os", "Os", "Os", "Os", "Os", "Os", "Os", "Os", "Os", "Os", "Os", "Os", "Os", "Os", "Os", "Os", "Os", "Os", "Os", "Os", "Os", "Os", "Os", "Os", "Os", "Os"], "positions_angstrom": [[2.979, 1.452, 5.5], [0.378, 6.772, 5.5], [8.901, 1.452, 5.5], [6.3, 6.772, 5.5], [0.339, 3.871, 5.501], [-2.262, 9.192, 5.501], [6.261, 3.871, 5.501], [3.66, 9.192, 5.501], [10.542, 2.661, 6.578], [7.941, 7.982, 6.578], [4.62, 2.661, 6.578], [2.019, 7.982, 6.578], [2.958, 0.002, 6.372], [0.357, 5.322, 6.372], [8.88, 0.002, 6.372], [6.279, 5.322, 6.372], [4.383, 0.364, 7.326], [1.782, 5.684, 7.326], [10.305, 0.364, 7.326], [7.704, 5.684, 7.326], [-1.069, 4.96, 7.323], [-3.67, 10.28, 7.323], [4.853, 4.96, 7.323], [2.252, 10.28, 7.323], [0.273, 2.24, 8.087], [-2.328, 7.56, 8.087], [6.195, 2.24, 8.087], [3.594, 7.56, 8.087], [3.044, 3.082, 8.085], [0.442, 8.402, 8.085], [8.966, 3.082, 8.085], [6.364, 8.402, 8.085], [11.842, 0.0, 8.95], [9.241, 5.32, 8.95], [5.92, 0.0, 8.95], [3.319, 5.32, 8.95], [1.659, 2.66, 9.0], [-0.942, 7.98, 9.0], [7.581, 2.66, 9.0], [4.98, 7.98, 9.0], [1.87, 1.245, 9.915], [-0.731, 6.565, 9.915], [7.792, 1.245, 9.915], [5.191, 6.565, 9.915], [1.451, 4.076, 9.915], [-1.15, 9.396, 9.915], [7.373, 4.076, 9.915], [4.772, 9.396, 9.915], [-1.515, 4.069, 10.579], [-4.128, 9.402, 10.642], [4.415, 4.069, 10.664], [1.812, 9.417, 10.548], [4.826, 1.252, 10.669], [2.232, 6.549, 10.546], [10.751, 1.246, 10.588], [8.169, 6.559, 10.645], [2.946, 0.005, 11.546], [0.367, 5.32, 11.463], [8.87, -0.003, 11.476], [6.294, 5.312, 11.546], [10.537, 2.66, 11.496], [7.941, 7.981, 11.547], [4.616, 2.661, 11.59], [2.021, 7.982, 11.429], [0.073, 3.116, 12.41], [-2.545, 8.478, 12.473], [6.006, 3.124, 12.507], [3.387, 8.43, 12.346], [3.22, 2.201, 12.498], [0.652, 7.536, 12.337], [9.158, 2.207, 12.413], [6.579, 7.485, 12.468], [1.853, 4.955, 13.24], [-0.611, 10.205, 13.223], [7.95, 4.867, 13.324], [5.24, 10.163, 13.099], [1.294, 0.448, 13.323], [-1.199, 5.795, 13.074], [7.379, 0.378, 13.266], [4.649, 5.756, 13.223], [1.594, 2.7, 13.955], [-0.868, 7.977, 13.883], [7.625, 2.62, 13.962], [4.909, 7.983, 13.887], [11.698, 0.013, 14.174], [9.403, 5.295, 14.158], [5.99, -0.085, 14.185], [3.238, 5.411, 14.166], [3.46, 3.819, 14.892], [0.976, 8.897, 14.836], [9.904, 3.795, 14.82], [6.577, 9.056, 15.008], [-0.634, 1.52, 14.835], [-2.518, 6.895, 14.986], [5.719, 1.502, 14.909], [3.051, 7.066, 14.825], [17.705, 0.784, 16.847], [17.672, 3.587, 16.993], [15.22, 1.753, 16.967], [13.073, 0.187, 16.983], [15.151, 4.514, 16.83], [12.875, 3.005, 16.984], [10.633, 1.276, 16.856], [14.961, 10.265, 16.922], [15.035, 7.337, 16.845], [12.75, 5.756, 16.924], [10.385, 4.003, 16.858], [20.0, 2.374, 16.969], [12.664, 8.624, 16.859], [10.307, 6.824, 16.868], [7.988, 5.169, 16.98], [10.185, 9.659, 16.934], [7.91, 7.958, 16.969], [17.502, 6.318, 16.96], [5.538, 9.119, 16.885], [18.429, 2.15, 19.033], [18.297, 4.959, 19.062], [16.007, 3.268, 19.029], [13.719, 1.605, 19.05], [15.865, 6.056, 18.986], [13.62, 4.432, 19.012], [11.267, 2.699, 19.006], [20.864, 1.016, 19.015], [15.757, 8.857, 18.974], [13.482, 7.22, 18.966], [11.172, 5.495, 18.982], [8.891, 3.84, 19.029], [13.352, 10.014, 18.977], [11.068, 8.297, 18.972], [8.771, 6.645, 19.018], [16.146, 0.461, 19.005], [8.64, 9.423, 19.037], [6.339, 7.776, 19.012], [11.413, -0.078, 18.997], [17.706, 0.674, 21.186], [17.584, 3.475, 21.186], [15.289, 1.794, 21.186], [12.993, 0.114, 21.186], [15.166, 4.595, 21.186], [12.871, 2.914, 21.186], [10.575, 1.234, 21.186], [14.922, 10.195, 21.186], [15.044, 7.395, 21.186], [12.749, 5.715, 21.186], [10.453, 4.035, 21.186], [20.002, 2.354, 21.186], [12.626, 8.515, 21.186], [10.331, 6.835, 21.186], [8.035, 5.155, 21.186], [10.209, 9.635, 21.186], [7.913, 7.955, 21.186], [17.462, 6.275, 21.186], [5.495, 9.075, 21.186], [18.431, 2.168, 23.342], [18.308, 4.968, 23.342], [16.013, 3.288, 23.342], [13.718, 1.608, 23.342], [15.891, 6.088, 23.342], [13.595, 4.408, 23.342], [11.3, 2.728, 23.342], [20.848, 1.048, 23.342], [15.768, 8.888, 23.342], [13.473, 7.208, 23.342], [11.178, 5.528, 23.342], [8.882, 3.848, 23.342], [13.351, 10.008, 23.342], [11.055, 8.328, 23.342], [8.76, 6.648, 23.342], [16.135, 0.488, 23.342], [8.638, 9.448, 23.342], [6.342, 7.768, 23.342], [11.422, -0.072, 23.342]]}, "structure_relaxed_by_DFT": {"cell_angstrom": [[11.844, 0.0, 0.0], [-5.202, 10.641, 0.0], [0.0, 0.0, 28.842]], "elements": ["O", "O", "O", "O", "O", "O", "O", "O", "Y", "Y", "Y", "Y", "V", "V", "V", "V", "O", "O", "O", "O", "O", "O", "O", "O", "O", "O", "O", "O", "O", "O", "O", "O", "Y", "Y", "Y", "Y", "V", "V", "V", "V", "O", "O", "O", "O", "O", "O", "O", "O", "O", "O", "O", "O", "O", "O", "O", "O", "Y", "Y", "Y", "Y", "V", "V", "V", "V", "O", "O", "O", "O", "O", "O", "O", "O", "O", "O", "O", "O", "O", "O", "O", "O", "Y", "Y", "Y", "Y", "V", "V", "V", "V", "O", "O", "O", "O", "O", "O", "O", "O", "Os", "Os", "Os", "Os", "Os", "Os", "Os", "Os", "Os", "Os", "Os", "Os", "Os", "Os", "Os", "Os", "Os", "Os", "Os", "Os", "Os", "Os", "Os", "Os", "Os", "Os", "Os", "Os", "Os", "Os", "Os", "Os", "Os", "Os", "Os", "Os", "Os", "Os", "Os", "Os", "Os", "Os", "Os", "Os", "Os", "Os", "Os", "Os", "Os", "Os", "Os", "Os", "Os", "Os", "Os", "Os", "Os", "Os", "Os", "Os", "Os", "Os", "Os", "Os", "Os", "Os", "Os", "Os", "Os", "Os", "Os", "Os", "Os", "Os", "Os", "Os"], "positions_angstrom": [[2.979, 1.452, 5.5], [0.378, 6.772, 5.5], [8.901, 1.452, 5.5], [6.3, 6.772, 5.5], [0.339, 3.871, 5.501], [-2.262, 9.192, 5.501], [6.261, 3.871, 5.501], [3.66, 9.192, 5.501], [10.542, 2.661, 6.578], [7.941, 7.982, 6.578], [4.62, 2.661, 6.578], [2.019, 7.982, 6.578], [2.958, 0.002, 6.372], [0.357, 5.322, 6.372], [8.88, 0.002, 6.372], [6.279, 5.322, 6.372], [4.383, 0.364, 7.326], [1.782, 5.684, 7.326], [10.305, 0.364, 7.326], [7.704, 5.684, 7.326], [-1.069, 4.96, 7.323], [-3.67, 10.28, 7.323], [4.853, 4.96, 7.323], [2.252, 10.28, 7.323], [0.273, 2.24, 8.087], [-2.328, 7.56, 8.087], [6.195, 2.24, 8.087], [3.594, 7.56, 8.087], [3.044, 3.082, 8.085], [0.442, 8.402, 8.085], [8.966, 3.082, 8.085], [6.364, 8.402, 8.085], [11.842, 0.0, 8.95], [9.241, 5.32, 8.95], [5.92, 0.0, 8.95], [3.319, 5.32, 8.95], [1.659, 2.66, 9.0], [-0.942, 7.98, 9.0], [7.581, 2.66, 9.0], [4.98, 7.98, 9.0], [1.87, 1.245, 9.915], [-0.731, 6.565, 9.915], [7.792, 1.245, 9.915], [5.191, 6.565, 9.915], [1.451, 4.076, 9.915], [-1.15, 9.396, 9.915], [7.373, 4.076, 9.915], [4.772, 9.396, 9.915], [-1.532, 4.079, 10.548], [-4.133, 9.401, 10.575], [4.416, 4.067, 10.596], [1.816, 9.414, 10.492], [4.834, 1.25, 10.602], [2.21, 6.548, 10.498], [10.763, 1.253, 10.543], [8.182, 6.56, 10.579], [2.942, 0.014, 11.556], [0.324, 5.34, 11.507], [8.893, -0.013, 11.494], [6.307, 5.306, 11.552], [10.535, 2.664, 11.458], [7.945, 7.982, 11.482], [4.622, 2.66, 11.526], [2.006, 7.981, 11.384], [0.056, 3.134, 12.371], [-2.557, 8.479, 12.415], [6.005, 3.114, 12.442], [3.376, 8.416, 12.292], [3.231, 2.204, 12.429], [0.633, 7.556, 12.288], [9.166, 2.2, 12.365], [6.594, 7.486, 12.404], [1.857, 4.954, 13.166], [-0.615, 10.206, 13.15], [7.926, 4.872, 13.268], [5.258, 10.116, 13.077], [1.308, 0.459, 13.26], [-1.238, 5.873, 13.127], [7.384, 0.382, 13.177], [4.666, 5.752, 13.133], [1.597, 2.712, 13.896], [-0.895, 8.008, 13.86], [7.635, 2.614, 13.912], [4.92, 7.964, 13.821], [11.741, 0.003, 14.148], [9.314, 5.331, 14.183], [5.998, -0.091, 14.094], [3.257, 5.396, 14.075], [3.514, 3.797, 14.754], [1.012, 8.884, 14.726], [9.918, 3.819, 14.722], [6.593, 8.961, 14.926], [-0.696, 1.511, 14.705], [-2.609, 7.049, 14.986], [5.72, 1.498, 14.805], [3.061, 7.055, 14.724], [17.73, 0.724, 16.72], [17.704, 3.505, 16.851], [15.256, 1.704, 16.839], [13.117, 0.148, 16.819], [15.187, 4.449, 16.699], [12.905, 2.931, 16.839], [10.663, 1.233, 16.7], [15.007, 10.221, 16.778], [15.061, 7.279, 16.728], [12.775, 5.664, 16.774], [10.433, 3.943, 16.733], [20.047, 2.296, 16.837], [12.695, 8.549, 16.727], [10.374, 6.811, 16.754], [7.99, 5.05, 16.809], [10.229, 9.646, 16.795], [7.948, 7.809, 16.722], [17.532, 6.214, 16.801], [5.611, 9.063, 16.754], [18.469, 2.094, 18.879], [18.332, 4.921, 18.885], [16.047, 3.228, 18.887], [13.744, 1.557, 18.881], [15.906, 6.008, 18.852], [13.636, 4.361, 18.858], [11.313, 2.647, 18.866], [20.89, 0.952, 18.863], [15.794, 8.801, 18.818], [13.507, 7.149, 18.833], [11.215, 5.459, 18.825], [8.915, 3.778, 18.884], [13.394, 9.953, 18.836], [11.102, 8.262, 18.834], [8.795, 6.578, 18.853], [16.174, 0.396, 18.858], [8.666, 9.347, 18.849], [6.377, 7.709, 18.838], [11.452, -0.14, 18.856], [17.74, 0.626, 20.982], [17.618, 3.426, 20.982], [15.323, 1.746, 20.982], [13.027, 0.066, 20.982], [15.2, 4.546, 20.982], [12.905, 2.866, 20.982], [10.609, 1.186, 20.982], [14.956, 10.147, 20.982], [15.078, 7.347, 20.982], [12.783, 5.666, 20.982], [10.487, 3.986, 20.982], [20.036, 2.306, 20.982], [12.66, 8.467, 20.982], [10.365, 6.787, 20.982], [8.069, 5.106, 20.982], [10.243, 9.587, 20.982], [7.947, 7.907, 20.982], [17.496, 6.227, 20.982], [5.529, 9.027, 20.982], [18.465, 2.12, 23.138], [18.343, 4.92, 23.138], [16.047, 3.24, 23.138], [13.752, 1.56, 23.138], [15.925, 6.04, 23.138], [13.629, 4.36, 23.138], [11.334, 2.68, 23.138], [20.883, 1.0, 23.138], [15.803, 8.84, 23.138], [13.507, 7.16, 23.138], [11.212, 5.48, 23.138], [8.916, 3.8, 23.138], [13.385, 9.96, 23.138], [11.089, 8.28, 23.138], [8.794, 6.6, 23.138], [16.169, 0.44, 23.138], [8.672, 9.4, 23.138], [6.376, 7.72, 23.138], [11.456, -0.12, 23.138]]}, "run_times": ["search of a film's placings with PET-MAD (172 atoms): 143 s on 16 vCPUs (AMD EPYC).", "r²SCAN+rVV10 relaxation of a slab, 5 runs (76 to 172 atoms): 53 to 1,385 s each on 16 vCPUs (AMD EPYC).", "r²SCAN+rVV10 levels of a slab (172 atoms): 184 s on 16 vCPUs (AMD EPYC)."]}